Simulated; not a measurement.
{"material": "amorphous SiO₂/largely crystalline HfO₂ with an oxide layer of 75% Gd and 25% Ra", "family": "dipole layers between amorphous silica and largely crystalline hafnia", "design": {"dopant": "Gd", "codopant": "Ra", "share": 25}, "added_cations_1e14_per_cm2": {"Gd": 5.44, "Ra": 1.81}, "method": "Learned potentials made this structure. NEP89 quenched the two films, and PET-MAD relaxed them, and then, with every mass set to 25 u, melted the middle of the stack at 5000 K, held it at 3200 K for 4.5 ps, cooled it to 1400 K in 9 ps and then to 100 K, and relaxed it. r²SCAN in VASP at 420 eV (PAW, Γ point, dipole correction) then relaxed it for up to 12 steps, towards 0.12 eV/Å. Atoms tagged 0 stayed where the potentials put them, and those tagged 2 moved as one body. A threshold shift is the vacuum step of a blank, which is the same stack with a layer of HfO₂, less this stack's. The learned potential is poor for open 4f shells, so it melted Y in place of Gd, and only the DFT relaxation tells the two apart. There Gd is trivalent, with its 4f electrons held in the core, so their levels are left out of the gap. Our DFT code has no PAW file of Eu, Gd or Yb with 4f in the core, so VASP calculated these cells. The undoped ones are our DFT code's.", "check_against_measurements": "This method missed its check: for six elements, differences between mean shifts were 0.32 V off, where 0.25 was allowed and predicting no change gives 0.44. That supports a large change's direction, and not its size. The other quantities are unchecked. Measured with Gd alone, in other stacks: about −0.35 V from a cap of unknown dose, though +0.11 V without the gate's silicon overlayer (Caraveo-Frescas et al., Applied Physics Letters, 2012). No measured shift was compared for Ra.", "limits": "There is no silicon channel, gate metal or fixed charge, and the layer was put at the interface by hand. The potentials have no explicit long-range electrostatics. PET-MAD's energies favour large dipoles more than r²SCAN's do, so it probably exaggerates differences between layers. The slab's free faces can set its gap. The melt's height is fixed by an assumed volume for each oxide, which the added thickness mostly repeats.", "note": "This is one small glass. Its step scatters from glass to glass by 0.6 to 1.2 V, depending on the layer, so only the mean of many is a prediction. A state's shares are of its weight inside VASP's PAW spheres, and another division would give other shares.", "zero_of_the_shifts": "The blank only adds HfO₂ to HfO₂, which should shift nothing, yet its vacuum step lies 0.26 ± 0.05 V from that of the stack with no layer, for an unknown cause. So the zero of these shifts is unsure by about that much, and those from the blank were mostly more negative than the measured ones.", "threshold_shift_of_all_cells_V": {"mean": -0.665, "standard_error": 0.073, "cells": 128, "mean_from_the_stack_with_no_layer": -0.4}, "r2SCAN": {"vacuum_step_hafnia_less_silica_eV": -1.765, "slab_gap_eV": 3.912, "highest_filled_state_shares": {"O": 0.85, "Si": 0.0, "Hf": 0.01, "Gd": 0.08, "Ra": 0.06}, "lowest_empty_state_shares": {"O": 0.15, "Si": 0.0, "Hf": 0.85, "Gd": 0.0, "Ra": 0.0}, "threshold_shift_V": 0.815, "largest_force_left_eV_per_angstrom": 0.253, "dopants": {"Gd": {"effective_coordination_number": 4.99, "oxygen_bond_angstrom": 2.296, "share_of_its_oxygens_on_Si": 0.57, "share_of_its_oxygens_on_Hf": 0.35}, "Ra": {"effective_coordination_number": 5.42, "oxygen_bond_angstrom": 2.806, "share_of_its_oxygens_on_Si": 0.25, "share_of_its_oxygens_on_Hf": 0.67}}, "Si_O_Si_bridges": 43, "oxygens_on_one_Si": 10, "O_O_bonds": 0}, "structure_from_the_learned_potentials": {"cell_angstrom": [10.5, 10.5, 29.0], "elements": "O O O O Si O O Si O O O Si O O Si O O Si O O O O O O O O O O Si O Si O Si O O Si O Si O O O O Si O Si O O Si O O Si Si Si O O Si O O O O O Si Si O Si Si O Si Si Si O O O O O O O O O O Hf Hf Hf Hf Hf O Hf O O Hf Hf O O O O O O O O Hf O O O Hf Hf O Hf O O Hf Hf O Hf O O Hf O O O O O O Hf O O Hf Hf Hf O O Hf Hf Hf O Hf O O O O O O O O O Gd O Gd Gd O O O O O Ra Gd Gd Ra Gd O O O O O", "tags": "0100001010110000100011001011011001110111011010101010100011111110001101102121212122212111221212222211221212211112222121111221121121112222111112211111111111111111111", "positions_angstrom": [[1.927, 1.31, 7.412], [6.428, 7.484, 14.688], [3.949, 4.829, 5.641], [0.362, 1.265, 5.292], [1.901, 1.433, 5.78], [4.692, 8.739, 5.157], [6.599, 9.118, 12.613], [2.369, 4.428, 5.771], [0.871, 2.678, 9.416], [0.579, 6.617, 7.215], [0.254, 7.071, 11.251], [5.074, 9.784, 12.744], [9.398, 4.539, 6.992], [5.057, 4.369, 7.842], [8.849, 8.543, 5.837], [2.846, 0.21, 5.265], [0.428, 9.712, 11.762], [0.757, 1.27, 8.529], [10.086, 7.746, 5.116], [2.122, 8.178, 5.636], [6.809, 3.797, 12.42], [6.371, 6.439, 12.291], [7.41, 8.107, 5.204], [7.438, 3.297, 8.218], [5.52, 2.513, 9.868], [5.612, 6.641, 6.451], [4.746, 8.063, 9.496], [2.356, 8.59, 10.348], [5.364, 5.053, 6.411], [9.266, 4.956, 11.487], [2.816, 5.399, 12.32], [6.166, 9.104, 7.275], [8.04, 3.655, 6.74], [3.291, 3.587, 9.697], [0.205, 5.161, 9.329], [8.924, 8.274, 9.014], [9.86, 1.13, 7.724], [0.706, 0.779, 11.16], [2.002, 1.733, 11.511], [8.629, 6.729, 9.567], [2.357, 2.89, 5.218], [9.815, 1.527, 11.339], [7.037, 7.597, 13.204], [6.804, 4.389, 5.93], [2.004, 3.11, 10.535], [1.598, 4.3, 7.227], [4.174, 8.574, 12.151], [5.981, 8.136, 5.968], [7.276, 1.118, 10.765], [1.528, 5.65, 5.016], [5.728, 0.995, 10.378], [9.491, 1.085, 6.137], [4.844, 3.893, 9.354], [8.904, 10.156, 5.685], [3.611, 9.394, 7.463], [0.962, 7.053, 5.698], [4.282, 4.736, 12.758], [0.039, 8.477, 9.212], [8.202, 9.283, 9.983], [1.045, 0.208, 9.665], [5.608, 4.914, 10.377], [5.762, 4.955, 12.025], [3.732, 7.879, 10.756], [8.875, 8.168, 7.411], [4.966, 9.235, 8.354], [0.256, 5.11, 7.73], [3.324, 6.363, 11.096], [9.796, 5.985, 10.375], [3.306, 9.262, 5.864], [0.796, 8.522, 10.606], [5.246, 0.081, 9.172], [8.444, 2.309, 5.917], [2.564, 6.499, 23.921], [2.516, 0.137, 20.234], [2.56, 1.25, 23.924], [6.024, 8.284, 17.137], [6.061, 8.939, 23.98], [2.392, 2.675, 20.041], [4.309, 1.289, 21.97], [6.003, 2.404, 15.694], [9.562, 5.128, 22.45], [4.312, 2.542, 23.554], [0.813, 7.791, 23.552], [9.696, 3.752, 17.941], [7.81, 7.792, 23.552], [0.814, 0.028, 18.131], [0.648, 6.405, 19.819], [9.651, 0.069, 20.259], [7.811, 1.292, 21.969], [0.812, 2.541, 23.553], [0.8, 1.435, 19.673], [2.562, 8.94, 23.984], [8.852, 5.258, 14.722], [0.813, 4.013, 22.164], [0.808, 1.29, 21.968], [2.562, 3.691, 23.982], [9.56, 6.496, 23.922], [7.809, 6.541, 21.967], [0.794, 5.202, 18.217], [2.585, 9.385, 18.317], [6.06, 6.498, 23.922], [9.562, 3.687, 23.975], [1.129, 8.083, 18.861], [2.564, 10.378, 22.455], [9.74, 9.155, 18.518], [6.061, 1.249, 23.924], [6.062, 5.128, 22.451], [9.504, 2.511, 19.537], [9.583, 5.18, 20.384], [7.85, 6.203, 19.848], [4.126, 1.513, 19.894], [7.811, 9.265, 22.164], [6.062, 10.378, 22.454], [9.562, 8.936, 23.975], [6.062, 3.69, 23.979], [7.855, 1.283, 19.761], [4.31, 6.539, 21.965], [6.384, 7.661, 19.787], [4.286, 0.292, 18.221], [3.936, 5.83, 18.024], [6.075, 5.23, 20.318], [4.311, 4.012, 22.164], [4.311, 7.79, 23.552], [7.775, 10.149, 18.518], [8.345, 5.391, 18.061], [7.812, 2.542, 23.552], [5.827, 9.287, 18.815], [5.621, 3.566, 17.265], [4.312, 9.263, 22.165], [2.574, 5.535, 20.248], [2.603, 4.039, 18.438], [4.49, 6.456, 19.83], [9.563, 10.378, 22.452], [0.816, 9.264, 22.165], [2.562, 5.127, 22.452], [7.811, 4.014, 22.163], [5.972, 0.353, 20.315], [9.11, 8.393, 16.833], [3.589, 3.479, 16.743], [9.325, 7.632, 19.739], [1.045, 2.711, 17.951], [9.562, 1.246, 23.925], [0.811, 6.539, 21.967], [6.086, 5.289, 16.392], [8.512, 10.287, 11.998], [8.185, 1.137, 13.748], [7.931, 3.146, 10.374], [10.161, 6.059, 13.292], [6.985, 2.48, 18.479], [3.108, 8.701, 16.588], [8.986, 2.96, 16.359], [4.004, 8.362, 19.376], [1.791, 4.285, 11.632], [3.28, 1.374, 15.316], [4.557, 7.067, 16.189], [7.917, 6.577, 16.206], [7.261, 10.416, 15.742], [7.791, 3.148, 14.508], [1.927, 6.03, 13.486], [4.835, 10.18, 14.251], [8.651, 7.767, 13.177], [4.537, 3.261, 19.053], [4.94, 0.562, 11.734]]}, "structure_after_r2SCAN": {"cell_angstrom": [10.5, 10.5, 29.0], "elements": "O O O O Si O O Si O O O Si O O Si O O Si O O O O O O O O O O Si O Si O Si O O Si O Si O O O O Si O Si O O Si O O Si Si Si O O Si O O O O O Si Si O Si Si O Si Si Si O O O O O O O O O O Hf Hf Hf Hf Hf O Hf O O Hf Hf O O O O O O O O Hf O O O Hf Hf O Hf O O Hf Hf O Hf O O Hf O O O O O O Hf O O Hf Hf Hf O O Hf Hf Hf O Hf O O O O O O O O O Gd O Gd Gd O O O O O Ra Gd Gd Ra Gd O O O O O", "tags": "0100001010110000100011001011011001110111011010101010100011111110001101102121212122212111221212222211221212211112222121111221121121112222111112211111111111111111111", "positions_angstrom": [[1.927, 1.31, 7.412], [6.299, 7.12, 14.574], [3.949, 4.829, 5.641], [0.362, 1.265, 5.292], [1.901, 1.433, 5.78], [4.692, 8.739, 5.157], [6.445, 9.011, 12.715], [2.369, 4.428, 5.771], [0.817, 2.657, 9.443], [0.579, 6.617, 7.215], [0.223, 7.02, 11.241], [4.914, 9.697, 12.721], [9.398, 4.539, 6.992], [5.057, 4.369, 7.842], [8.849, 8.543, 5.837], [2.846, 0.21, 5.265], [0.52, 9.646, 11.786], [0.757, 1.27, 8.529], [10.086, 7.746, 5.116], [2.122, 8.178, 5.636], [6.78, 3.708, 12.297], [6.392, 6.382, 12.097], [7.41, 8.107, 5.204], [7.438, 3.297, 8.218], [5.536, 2.468, 9.861], [5.612, 6.641, 6.451], [4.716, 7.999, 9.414], [2.26, 8.429, 10.125], [5.364, 5.053, 6.411], [9.299, 4.875, 11.489], [2.836, 5.363, 12.309], [6.166, 9.104, 7.275], [8.04, 3.655, 6.74], [3.269, 3.443, 9.658], [0.235, 5.141, 9.327], [8.734, 8.199, 9.018], [9.86, 1.13, 7.724], [0.704, 0.704, 11.148], [1.959, 1.683, 11.528], [8.626, 6.619, 9.527], [2.357, 2.89, 5.218], [9.773, 1.384, 11.304], [6.943, 7.462, 13.144], [6.804, 4.389, 5.93], [1.989, 3.051, 10.549], [1.598, 4.3, 7.227], [4.031, 8.55, 12.0], [5.981, 8.136, 5.968], [7.256, 1.022, 10.757], [1.528, 5.65, 5.016], [5.702, 0.952, 10.398], [9.491, 1.085, 6.137], [4.817, 3.818, 9.323], [8.904, 10.156, 5.685], [3.611, 9.394, 7.463], [0.962, 7.053, 5.698], [4.317, 4.765, 12.764], [-0.216, 8.61, 9.352], [7.802, 9.084, 9.92], [1.078, 0.187, 9.641], [5.484, 4.888, 10.329], [5.754, 4.901, 11.937], [3.655, 7.795, 10.624], [8.875, 8.168, 7.411], [4.966, 9.235, 8.354], [0.256, 5.11, 7.73], [3.262, 6.292, 11.036], [9.791, 5.916, 10.376], [3.306, 9.262, 5.864], [0.749, 8.463, 10.593], [5.169, 0.069, 9.19], [8.444, 2.309, 5.917], [2.366, 5.827, 23.781], [2.329, -0.528, 20.136], [2.362, 0.578, 23.784], [5.755, 7.741, 16.977], [5.864, 8.268, 23.84], [2.204, 1.993, 19.932], [4.111, 0.618, 21.83], [5.979, 1.974, 15.653], [9.365, 4.456, 22.31], [4.115, 1.871, 23.414], [0.616, 7.12, 23.412], [9.537, 3.163, 17.867], [7.613, 7.12, 23.412], [0.66, -0.617, 18.028], [0.451, 5.745, 19.708], [9.469, -0.592, 20.15], [7.614, 0.62, 21.829], [0.615, 1.87, 23.413], [0.606, 0.786, 19.564], [2.365, 8.268, 23.844], [8.739, 4.987, 14.601], [0.616, 3.342, 22.024], [0.61, 0.619, 21.828], [2.365, 3.019, 23.842], [9.363, 5.824, 23.782], [7.612, 5.87, 21.827], [0.62, 4.57, 18.106], [2.394, 8.698, 18.288], [5.863, 5.827, 23.782], [9.365, 3.016, 23.835], [0.936, 7.441, 18.826], [2.367, 9.706, 22.315], [9.568, 8.524, 18.448], [5.864, 0.578, 23.784], [5.864, 4.456, 22.311], [9.312, 1.82, 19.384], [9.394, 4.504, 20.25], [7.651, 5.533, 19.724], [3.939, 0.854, 19.774], [7.614, 8.593, 22.024], [5.864, 9.707, 22.314], [9.365, 8.264, 23.835], [5.865, 3.018, 23.839], [7.648, 0.631, 19.626], [4.112, 5.868, 21.825], [6.21, 6.958, 19.541], [4.065, -0.375, 18.126], [3.761, 5.166, 17.904], [5.882, 4.574, 20.208], [4.114, 3.341, 22.024], [4.114, 7.118, 23.412], [7.58, 9.492, 18.426], [8.125, 4.748, 17.948], [7.615, 1.871, 23.412], [5.635, 8.642, 18.683], [5.406, 3.023, 17.158], [4.114, 8.591, 22.025], [2.384, 4.873, 20.125], [2.428, 3.372, 18.343], [4.305, 5.795, 19.693], [9.366, 9.706, 22.312], [0.618, 8.592, 22.025], [2.365, 4.456, 22.312], [7.614, 3.343, 22.023], [5.772, -0.31, 20.193], [9.01, 7.868, 16.727], [3.396, 2.81, 16.664], [9.127, 6.944, 19.582], [0.873, 2.066, 17.861], [9.365, 0.574, 23.785], [0.614, 5.867, 21.827], [5.906, 4.742, 16.256], [8.442, 10.08, 11.947], [8.093, 0.866, 13.669], [8.008, 3.029, 10.355], [10.133, 5.955, 13.349], [6.761, 1.841, 18.407], [2.845, 8.07, 16.527], [8.955, 2.489, 16.216], [3.834, 7.699, 19.309], [1.823, 4.228, 11.648], [2.597, 0.556, 15.591], [4.327, 6.462, 15.964], [7.717, 6.13, 16.14], [7.02, 10.006, 15.636], [7.629, 2.842, 14.43], [1.996, 5.982, 13.525], [4.493, 10.001, 14.204], [8.559, 7.668, 13.138], [4.331, 2.614, 18.967], [4.924, 0.514, 11.756]]}, "run_times": ["melt and quench of 2 cells with the learned potential PET-MAD, 64 runs (163 atoms): 2,218 to 5,334 s each on 4 vCPUs (AMD EPYC, Intel Xeon).", "r²SCAN relaxation in VASP, 128 runs (163 atoms): 1,166 to 4,806 s each on 16 vCPUs (AMD EPYC, Intel Xeon).", "HSE06 single point in VASP, 4 runs (163 atoms): 1,309 to 2,585 s each on 16 vCPUs (AMD EPYC, Intel Xeon)."]}